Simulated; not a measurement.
{"formula": "Sr3GeO5", "space_group": "P4/ncc", "property": "point defect", "of": {"defect": "interstitial H"}, "method": {"name": "r²SCAN supercell at one k-point, searched from several starting structures in PBEsol, corrected for its size, and set against HSE06's band edges", "program": "VASP 6.6.1, with our DFT code for the band edges and the permittivity, and pydefect 0.10.1 for the correction", "known_error": "Hydrogen's levels were 0.07 eV from measured ones on average in eight semiconductors, though in wide gaps it came out deep where a shallow state is also seen; formation energies were 0.5 eV off for Schottky and Frenkel pairs, nearly all in halides, and a like calculation of neutral oxygen vacancies was 0.8 eV off."}, "notes": ["Charges from +1 to −1 were calculated, in a supercell of 72 atoms whose images lie 10.0 Å apart. There, at one mean-value k-point, away from Γ, VASP relaxed twelve defect structures with PBEsol, and then, with r²SCAN, the best at each charge that the defect held. A relaxation stops, often at its first step in the second functional, once it is predicted to gain under 4 meV more in the first or 8 meV in the second, and that gain is counted. One that runs out of steps may have up to 50 meV left. The size correction (after Kumagai and Oba) uses a static permittivity of 11.0 to 14.0 by axis.", "Only its likeliest places were calculated, so a lower one may have been missed. Only the nearest neighbours are listed, so longer bonds may be left out. HSE06 often makes so wide a gap too narrow, by a few tenths of an eV or, in the widest, by over 2 eV, so levels may lie further from one edge or both than is given, and one just inside the true gap may be missed. The edges' error also passes into the formation energies of charged states, and of those with a shallow or localised carrier.", "The remaining notes are on the crystal's structure and ground state.", "The gap in r²SCAN is typically 20 to 30% too narrow, by our tests."], "caution": "Some of these results are doubtful; see the notes after them.", "values": {"host_band_gap_eV": 4.62, "stable_charges": [1, -1], "transition_levels": [{"charges": "+1/-1", "above_valence_band_eV": 3.54, "below_conduction_band_eV": 1.09}], "formation_energy_with_fermi_level_at_valence_band_top_eV": {"+1": -2.1, "-1": 4.97}, "formation_energy_with_fermi_level_in_mid_gap_eV": 0.21, "growth_for_these_energies": {"favours_the_defect": "most", "chemical_potentials_from_elements_at_0_K_eV": {"H": -0.71}, "in_equilibrium_with": ["H₂ gas at 1000 K and 1 bar"]}}, "structure": {"origin_choice": 2, "cell": {"a": 7.073, "c": 11.117}, "sites": [["Sr", "4c", 0.25, 0.25, -0.0114], ["Sr", "8f", 0.0559, 0.9441, 0.25], ["Ge", "4b", 0.75, 0.25, 0], ["O", "4c", 0.25, 0.25, 0.2079], ["O", "16g", 0.163, 0.5755, 0.4023]], "relaxed_in": "r²SCAN", "starting_structure": "a calculated one from the Materials Project"}, "ground_state": {"method": "r²SCAN", "program": "our DFT code", "energy_above_hull_meV_per_atom": 6, "magnetic_order": "none"}, "notes_on_the_results": {"notes": ["Aligned by the mean electrostatic potential, HSE06's valence-band top lies 0.75 eV below r²SCAN's, and its conduction-band bottom 0.21 eV above r²SCAN's, whose gap is 3.67 eV with the supercell's settings. Unless it is said below, a deep level stays put while those edges move, so its depth changes by that edge's shift.", "The level (+1/−1) takes more than one electron at once (negative U), and there the charge 0 lies 0.34 eV higher with its electron self-trapped (and its self-interaction taken out).", "At a charge of +1, it has 1 O at 0.95 Å. At a charge of −1, it has 1 Ge at 1.63 Å and 2 Sr at 2.21 to 2.31 Å.", "The following capture's numbers are only for information, and aren't settled, since one of its two states is never stable. At a charge of 0 the defect can capture a hole from the valence-band top, which frees 3.87 eV. The atoms then move, by 5.3 amu^½ Å in mass-weighted distance, and give 2.16 eV to phonons, so the emission peaks at 1.71 eV. Of that relaxation, 0.33 eV is the correction for the cell's size, mostly for the ions' polarisation beyond it. The motion and its forces are only those within the cell. By the forces that set off that motion, the phonons' mean energy is 49 meV, and so the Huang–Rhys factor is 44. That makes the band 0.77 eV wide at half its height in the cold, and 0.89 eV at 300 K. The two states' parabolas cross 0.34 eV up, which is the classical barrier to capture without light. Any error in HSE06's gap passes into these energies. This capture is at the level (+1/0), 3.87 eV above the valence-band top and 0.75 eV below the conduction-band bottom. That isn't among the levels above, since the state at a charge of 0 misses being stable by 0.34 eV where it comes nearest. In that state the electron traps itself. 30% of its orbital is on one Ge, with 51% in all on three O nearby. The Ge's 4 bonds to O, of 1.77 Å, lengthen by between 0.06 and 0.15 Å. The Ge moves 0.32 Å relative to those neighbours.", "With the Fermi level at the valence-band top, the formation energy is 1.78 eV at a charge of 0. By these runs that charge is never stable.", "H₂ is taken as no richer than at 1000 K and 1 bar, and all else is at 0 K. Steam and hydrogen's other gaseous compounds are counted only as solids at 0 K, so in a crystal that hydrogen reduces easily the true formation energy is higher. With the Fermi level less than 2.10 eV above the valence-band top its energy is below zero, so it would form until it had pushed the Fermi level back.", "The remaining notes are on the crystal's structure and ground state.", "The crystal's relaxation moved far from the starting structure."]}, "run_times": {"this_property": ["Our DFT code, r²SCAN single point (36 atoms, 16 k-points): 11 s on 4 vCPUs (AMD EPYC).", "Our DFT code, HSE06 single point with band energies (36 atoms, 18 k-points, bands at 1 k-point): 2.1 min on 16 vCPUs (AMD EPYC).", "Our DFT code, r²SCAN single point with band energies (36 atoms, 32 k-points, bands at 4 k-points): 17 s on 4 vCPUs (AMD EPYC).", "Our DFT code, r²SCAN DFPT Γ-point phonons, permittivity and Born charges with their ground state (36 atoms, 16 k-points, further k-points of its own for the field's response): 82 s on 16 vCPUs (AMD EPYC).", "pydefect, finite-size charge corrections, 15 runs: 2 to 3 s each on 4 vCPUs, summing to 33 s.", "Its runs, timed or not, include those on the perfect crystal, and any on an element, but not those behind its hull of competing phases."]}}